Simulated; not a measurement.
{"formula": "KCuScF6", "space_group": "C2", "property": "band gap", "method": {"name": "HSE06, without phonons or spin–orbit coupling", "program": "dft", "known_error": "In our tests on 44 magnetic insulators of 3d metals, HSE06 missed the measured gap, mostly an edge of absorption, by 0.7 eV on average, and was usually too wide."}, "notes": ["The least direct gap is taken within one spin.", "Excitations within a partly filled d shell can absorb light far below this gap.", "Coordinates of k are in the reciprocal axes of the conventional cell.", "The remaining notes are on the crystal's structure and ground state.", "r²SCAN can choose the wrong magnetic order, or give one to a crystal that really has none."], "caution": "The crystal's structure or ground state is in some doubt; see the notes after the results.", "structure": {"cell": {"a": 5.593, "b": 9.121, "c": 5.662, "beta": 92.46}, "sites": [["K", "2a", 0, 0, 0], ["Cu", "2b", 0, 0.322, 0.5], ["Sc", "2b", 0, 0.6613, 0.5], ["F", "4c", 0.1274, 0.4807, 0.6888], ["F", "4c", 0.1672, 0.7943, 0.7222], ["F", "4c", 0.186, 0.1763, 0.6738]], "relaxed_in": "r²SCAN", "starting_structure": "a calculated one from the Alexandria database"}, "values": {"band_gap_eV": 4.9, "gap_type": "indirect", "valence_top_at": "zone-boundary point k = (0, 0, 0.5)", "conduction_bottom_at": "zone-boundary point k = (0, 1, 0.5)", "least_direct_gap_eV": 4.95, "least_direct_gap_at": "zone-boundary point k = (0, 1, 0.5)", "sizes_of_the_largest_moments_within_atomic_spheres_μB": {"Cu": 0.83}}, "ground_state": {"method": "r²SCAN", "program": "dft", "energy_above_hull_meV_per_atom": 54, "band_gap_eV": 1.51, "magnetic_order": "ferromagnetic", "kind_of_order_is_decided_in_this_method": false}, "notes_on_the_results": {"notes": ["Both edges belong to the minority spin.", "The remaining notes are on the crystal's structure and ground state.", "The magnetic order is undecided, since the lowest states are too close to rank with confidence."]}, "run_times": {"this_property": ["HSE06 single point with band energies (9 atoms, 63 k-points, bands at 6 k-points, spin-polarised): 50 s on 16 vCPUs (Intel Xeon)."]}}